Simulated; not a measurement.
{"formula": "SrSiO3", "space_group": "Pm-3m", "property": "infrared spectrum", "method": {"name": "r²SCAN, from the harmonic vibrations at Γ and the Born charges", "program": "dft", "known_error": "In our tests of r²SCAN on 200 measured infrared and Raman lines of 41 crystals, half of the frequencies were within 1.6% and nine in ten within 7%, soft ones worst, but no intensity was compared with a measurement."}, "notes": ["By symmetry, the optical modes are 3T1u, seen in infrared spectra alone; and T2u, seen in neither.", "Only a few kinds of bond are examined in naming a mode's motion, so it may also stretch others.", "The lines are at their harmonic, transverse frequencies. Stability away from Γ wasn't calculated. Intensities are areas, averaged over directions and for a mole of the formula as it's written. A relative one has the largest as 100, and is null where symmetry forbids the line. Only the main shares of the kinetic energy are given.", "The remaining notes are on the crystal's structure and ground state.", "The gap in r²SCAN is typically 20 to 30% too narrow, by our tests."], "caution": "The crystal's structure or ground state is in some doubt; see the notes after the results.", "structure": {"cell": {"a": 3.658}, "sites": [["Sr", "1a", 0, 0, 0], ["Si", "1b", 0.5, 0.5, 0.5], ["O", "3c", 0, 0.5, 0.5]], "relaxed_in": "r²SCAN", "starting_structure": "a guess, made by putting other elements into a known structure and scaling its cell"}, "values": {"infrared_active_lines": 3, "strongest_line_cm-1": 342, "its_intensity_km_per_mol": 4162, "total_intensity_km_per_mol": 5174, "highest_polar_longitudinal_frequency_cm-1": 783, "lines": [{"frequency_cm-1": 255, "symmetry": "T1u", "relative_intensity": 21, "raman_active": false, "kinetic_energy": "Sr 46%, O 41%"}, {"frequency_cm-1": 342, "symmetry": "T1u", "relative_intensity": 100, "raman_active": false, "kinetic_energy": "Si 70%, O 30%", "motion": "stretches Si–O"}, {"frequency_cm-1": 399, "symmetry": "T2u", "relative_intensity": null, "raman_active": false, "kinetic_energy": "O 100%"}, {"frequency_cm-1": 634, "symmetry": "T1u", "relative_intensity": 4, "raman_active": false, "kinetic_energy": "O 100%", "motion": "stretches Si–O"}]}, "ground_state": {"method": "r²SCAN", "program": "dft", "energy_above_hull_meV_per_atom": 278, "magnetic_order": "none"}, "notes_on_the_results": {"notes": ["The Born charges, as means over directions and each element's atoms, are 2.59 for Sr, 4.25 for Si and −2.28 for O. A line's dipole needn't follow from the mean Born charges, since their principal values run from −3.15 to −1.85 for O. A flat surface's strongest phonon polariton, at which the permittivity is −1, lies at 720 cm⁻¹.", "The remaining notes are on the crystal's structure and ground state.", "The crystal's relaxation began in space group Pnma with 20 atoms in the primitive cell, and ended within 0.03 Å of the higher symmetry of space group Pm-3m.", "The crystal lies 278 meV per atom above another structure of this formula, a measured one (COD 2006166) in space group C2/c."]}, "run_times": {"this_property": ["r²SCAN DFPT Γ-point phonons, permittivity and Born charges with their ground state (5 atoms, 256 k-points, further k-points of its own for the field's response): 24 s on 4 vCPUs (Intel Xeon)."]}}